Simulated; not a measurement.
{"formula": "AgZnMn4Se8", "space_group": "F-43m", "property": "plasma frequency and Fermi velocity", "method": {"name": "r²SCAN", "program": "The DFT code and BoltzTraP2 26.3.1", "known_error": "In our tests on 28 metals, its plasma frequencies missed the measured ones by 13% in the median and were mostly too high, most of all in the magnets Fe and FeSn, at 1.7 and 2.6 times the measured."}, "notes": ["BoltzTraP2 interpolated the bands from 72 irreducible k-points. The sums over the Fermi surface are at 300 K, without spin–orbit coupling. The plasma frequency is Drude's, unscreened. All electrons are taken to have one mean free path λ, which isn't calculated. Correlations that make electrons heavier are left out.", "These are the figures of the magnetic order that is given, and can change much with that order.", "The remaining notes are on the crystal's structure and ground state.", "Without a U, r²SCAN can turn an insulating sulfide or selenide with moments into a metal, as r²SCAN did GaV₄S₈ in our tests, though most such metals had no gap in HSE06 either.", "r²SCAN can give a metal moments that are too large, or that the real one lacks, and can choose the wrong order."], "caution": "The crystal's structure or ground state is in some doubt; see the notes after the results.", "structure": {"cell": {"a": 10.707}, "sites": [["Ag", "4a", 0, 0, 0], ["Zn", "4c", 0.25, 0.25, 0.25], ["Mn", "16e", 0.6258, 0.6258, 0.6258], ["Se", "16e", 0.3833, 0.3833, 0.3833], ["Se", "16e", 0.8628, 0.8628, 0.8628]], "relaxed_in": "r²SCAN", "starting_structure": "a calculated one, made by putting other elements into a structure from the Materials Project or the Crystallography Open Database and relaxing it with the learned potential PET-OMat"}, "values": {"plasma_frequency_eV": 2.25, "rms_fermi_velocity_1e5_m_per_s": 3.86, "resistivity_times_mean_free_path_1e-16_ohm_m2": 40.2, "spin_polarisation_of_current_percent": 100}, "ground_state": {"method": "r²SCAN", "program": "dft", "energy_above_hull_meV_per_atom": 16, "magnetic_order": "ferromagnetic"}, "notes_on_the_results": {"notes": ["The mean plasma frequency is 2.25 eV for the majority spin and 0.00 eV for the minority spin, which add in squares. In these sums the two spins have 0.28 and 0.00 states per eV and atom. With one relaxation time, the current's spin polarisation is 100%, in favour of the majority spin.", "The remaining notes are on the crystal's structure and ground state.", "The Mn ions lie on a symmetry axis and, by a rough count from the net moment, may have their d level partly filled, and no run started from a Jahn–Teller distortion that alternates from ion to ion. So r²SCAN could have missed a gap that needs such a distortion, or an order of the orbitals or charges."]}, "run_times": {"this_property": ["r²SCAN single point with band energies, 5 runs (14 atoms, 7×7×7 k-mesh, spin-polarised): from 32 s (bands at 16 k-points) to 2.0 min (bands at 320 k-points) on 16 vCPUs (AMD EPYC), summing to 5.7 min.", "BoltzTraP2, band interpolation and Boltzmann transport, 3 runs (14 atoms, 14 bands): from 4 s (35 irreducible k-points) to 5 s (16 irreducible k-points) on 4 vCPUs (AMD EPYC), summing to 13 s.", "Together these used 92 vCPU-minutes."]}}